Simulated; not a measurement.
{"formula": "Hf2TaN4", "space_group": "Fd-3m", "property": "optical response and colour of a metal", "method": {"name": "r²SCAN", "program": "dft", "known_error": "In our tests on 21 metals, its reflectance near 633 nm missed the measured one by 4 percentage points in the median, but by 19 to 28 in copper, TiN and AuAl₂, and in an earlier test by 38 in VN."}, "notes": ["The spectrum is that of independent particles, without local fields or spin–orbit coupling. The free electrons' damping isn't calculated, but taken as 0.1 eV. The transitions between bands are smeared by 0.1 eV, and their lifetimes, which would smooth peaks and dips, are left out.", "A reflectance is a flat surface's at normal incidence, and the colour is that of its mirror reflection in daylight. They and ε are means over polarisations. The film is free-standing and has that mean ε, and the sunlight is AM1.5G. The sphere is far smaller than the wavelength, and a value for a range is a mean over photon energy. The dip is the lowest clear local minimum from 390 to 750 nm, and its place is only rough.", "The lowest plasmon is taken as the first energy at which ε₁ rises through zero with an ε₂ under 2, or under 5 if that zero is sharp. The strongest peak of energy loss can lie far higher. Over 8 eV ε₁ often grazes zero, so the plasmon can be many eV wide, and another zero could have counted. Its energy hasn't been tested against measurement."], "values": {"unscreened_plasma_energy_of_free_electrons_eV": 3.61, "lowest_plasmon_eV": 15.25, "interband_onset_eV": null, "reflectance_percent": {"450 nm": 21, "550 nm": 14, "633 nm": 9, "650 nm": 10}, "permittivity_at_633_nm": {"ε1": 2.4, "ε2": 1.7}, "dip_in_reflectance": {"wavelength_nm": 630, "reflectance_percent": 9}, "interband_ε2": {"0.5 eV": 16, "0.75 eV": 11, "1 eV": 4.6, "1.25 eV": 1.7, "1.5 eV": 2.0, "2 eV": 1.4, "3 eV": 3.9, "5 eV": 8.7}, "colour_CIELAB": {"L*": 44, "a*": -1, "b*": -16, "C*": 16}, "sunlight_absorbed_by_an_opaque_piece_percent": 61, "daylight_through_a_10_nm_film_percent": 82, "absorption_of_a_small_sphere_in_water_um2_per_um3": {"400 to 700 nm": 7.4, "700 to 1350 nm": 25}, "mean_interband_ε2_from_800_to_2500_nm": 6.5}, "structure": {"origin_choice": 2, "cell": {"a": 8.93}, "sites": [["Hf", "16c", 0, 0, 0], ["Ta", "8b", 0.375, 0.375, 0.375], ["N", "32e", 0.2471, 0.2471, 0.2471]], "relaxed_in": "r²SCAN", "starting_structure": "a calculated one from the Alexandria database"}, "ground_state": {"method": "r²SCAN", "program": "dft", "energy_above_hull_meV_per_atom": 104, "magnetic_order": "none"}, "notes_on_the_results": {"notes": ["The mean ε₁ first rises through zero at 1.62 eV, but with an ε₂ of 2.0 that is too damped to count as a plasmon. With such a loss a zero counts only if its width is under a fifth of its energy, and this one's width is 0.34 eV. The lowest zero that is sharp, or has little loss, is the plasmon at 15.25 eV.", "Up to 8 eV, the mean ε₂ of the transitions between bands has local peaks of 4.7 at 3.2 eV and 8.7 at 5.0 eV. It is already over 1 at 0.3 eV, the lowest energy that is looked at, so no onset is given. A clear window, in which it stays under 1 just above the plasmon, is looked for only where the plasmon lies under 5 eV.", "Between 0.5 and 5 eV, a small sphere of it in water absorbs with its most prominent peak at 1.34 eV, where its cross-section for each volume is 66 μm² per μm³ and ε is −3.6 + 2.2i. The sphere's plasmon needs ε₁ near −3.5 and a small ε₂."]}, "run_times": {"this_property": ["r²SCAN single point with independent-particle optics (14 atoms, 7×7×7 k-mesh, 173 bands, k·p interpolation between the k-points): 52 s on 4 vCPUs (AMD EPYC)."]}}